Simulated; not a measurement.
{"reaction": "Ta(NEt)Et3 → Ta(NEt)HEt2 + C2H4", "what": "β-Hydride elimination from Et in triethyl(ethylimido)tantalum, in the gas", "ligands": {"NEt": "ethylimido", "Et": "ethyl"}, "about": "Each species is calculated as one uncharged molecule in vacuum, in its lowest form found, whatever its form in a real solid, liquid or vapour. Molecules are chosen to fill series, and some have never been made.", "series": ["β-Hydride elimination from X in Ta(NEt)X3, in the gas", "β-Hydride elimination from Et in TaEt3Z (Z doubly bound), in the gas"], "method": {"program": "The DFT code, in Gaussian basis sets, with all electrons and scalar relativity (X2C).", "structures": "Shapes, conformers and spins were searched with the learned potential OrbMol-v2. The lowest few of each spin were then relaxed in PBE0-D3(BJ), which also gave the harmonic vibrations. That used x2c-TZVPPall on C and H, and the energies' basis on other atoms.", "energies": "Single points on those structures, each with a search for lower electronic states, in x2c-TZVPPall (quadruple zeta from K on) with added diffuse functions, and with no counterpoise correction. Open shells are unrestricted, and so is a singlet where that lowers it. Each species has the spin that is lowest in ωB97M-V, which is the main method. ωB97M(2) is a double hybrid.", "CCSD(T)": "On restricted Hartree–Fock orbitals, in x2c-TZVPPall, plus MP2's change on going to x2c-QZVPPall with added diffuse functions. Hf to Hg instead have cc-pwCVTZ-PP and cc-pwCVQZ-PP, with core potentials. The valence is correlated, with any shells just under it, and the rest is frozen. It isn't extrapolated to a complete basis.", "thermal_terms": "An ideal gas at 1 bar, of rigid rotors with PBE0-D3(BJ)'s unscaled harmonic vibrations. The entropy of modes under about 100 cm⁻¹ is damped by Grimme's formula. Only one conformer counts, so entropies and free energies of floppy molecules are rough. All the methods share these terms, and the spin–orbit shift.", "charges_and_bond_orders": "Intrinsic charges and spin populations come from the DFT code's own form of intrinsic atomic orbitals, and bond orders are Wiberg–Mayer indices in similar orbitals.", "spin_orbit_coupling": "Its shift is that of self-consistent two-component PBE0, in a triple-zeta basis with spin–orbit core potentials on heavy atoms. A light degenerate radical has its first-order lowering instead, and a free F, Cl or Br atom has its hydride's shift plus that lowering (an atom's from the DFT code's built-in PBE atom)."}, "check_against_measurements": "This kind of step is unchecked, as the check had no such case. On 16 measured enthalpies of reductive elimination (of H2, CH4, SiH4 or a halogen, mostly from groups 13 and 14), ωB97M-V is off by a mean of 11 kJ/mol (3.7%), and passes the marks that were set beforehand.", "check_of_the_search": "Of 139 random reactions that were searched again, with 2.5 times the effort and other random starts, 0 of 263 species and 2 of 32 saddles came out over 4 kJ/mol lower. The largest fall in a barrier was 41 kJ/mol (13%). The reaction enthalpies moved by a mean of 0.1 kJ/mol (0.04%). That leaves out 1 whose repeat hadn't ended.", "products_less_reactants": {"enthalpy_at_298_K_kJ_per_mol": {"ωB97M-V": 119.2, "PBE0-D3(BJ)": 134.4, "r²SCAN-D4": 126.6, "ωB97M(2)": 118.9, "CCSD(T)": 116.5}, "agreement": "The 5 values agree on its sign. They span 18 kJ/mol, or 15% of ωB97M-V's.", "its_parts_kJ_per_mol": {"ωB97M-V electronic energy": 133.5, "spin–orbit shift": 0.8, "PBE0-D3(BJ) zero-point energy": -14.3, "heating to 298 K": -0.9}, "PBE0-D3(BJ)_entropy_at_298_K_J_per_mol_K": 137, "ωB97M-V_Gibbs_energy_at_1_bar_kJ_per_mol": {"298 K": 78, "500 K": 48, "700 K": 17}, "D3(BJ)_dispersion's_part_of_PBE0's_value_kJ_per_mol": 11.8}, "barrier": {"path": "One step, in the reactant's spin, in which a hydrogen moves from the ligand's β carbon to the centre, through a four-membered ring. No other mechanism was searched, and one may be faster.", "search": "It's the lowest found in 48 tries with the learned potential OrbMol-v2, refined in ωB97M-V. Only the potential's own saddle, which lies close by, was followed downhill to both sides. ", "check_against_measurements": "This reaction counts as unchecked, as the check had too few cases like it. A check on 9 measured activation energies (of β-hydride elimination from alkyls of B, Al and Ga, and of the decay of SiH4, Si2H6 and GeH4) missed its marks, as only 5 gave a saddle in PBE0. With ωB97M-V added for such saddles, 9 of the same cases give one, and ωB97M-V is off by a mean of 10 kJ/mol (6.3%), and most on Si2H6, whose saddle lies under its products. Its changes between like molecules are 83% off, and too few are clear for a verdict.", "notes": ["PBE0-D3(BJ) gave no saddle here that could be followed down to both sides, so for this barrier the structures and vibrations of the saddle and the reactants are ωB97M-V's.", "In enthalpy the saddle lies below the separate products, so parting those takes more than this barrier."], "from_the_separate_reactants_to_the_saddle_without_tunnelling": {"enthalpy_at_298_K_kJ_per_mol": {"ωB97M-V": 111.6, "PBE0-D3(BJ)": 121.6, "r²SCAN-D4": 114.0, "ωB97M(2)": 110.2, "CCSD(T)": 111.6}, "agreement": "The 5 values agree on its sign. They span 11 kJ/mol, or 10% of ωB97M-V's.", "its_parts_kJ_per_mol": {"ωB97M-V electronic energy": 120.3, "spin–orbit shift": 0.9, "ωB97M-V zero-point energy": -4.7, "heating to 298 K": -4.8}, "ωB97M-V_entropy_at_298_K_J_per_mol_K": -41, "ωB97M-V_Gibbs_energy_at_1_bar_kJ_per_mol": {"298 K": 124, "500 K": 130, "700 K": 135}, "D3(BJ)_dispersion's_part_of_PBE0's_value_kJ_per_mol": -4.8}, "saddle_in_ωB97M-V_with_PBE0's_charges_and_orders": {"imaginary_wavenumber_cm⁻¹": 122, "breaking": [{"bond": "C–H", "length_Å": 1.92, "order": 0.2}, {"bond": "Ta–C", "length_Å": 2.494, "order": 0.29}], "forming": [{"bond": "Ta–H", "length_Å": 1.812, "order": 0.6}], "moving_hydrogen's_intrinsic_charge_e": -0.21, "centre's_intrinsic_charge_e": 1.24, "atoms_Å": "Ta 0.000 0.000 0.000; C 3.626 1.640 -0.505; C 2.480 1.368 -1.472; N 1.354 0.777 -0.815; H 3.957 0.712 -0.038; H 4.475 2.088 -1.024; H 3.305 2.321 0.284; H 2.824 0.709 -2.274; H 2.170 2.303 -1.947; C -1.731 1.914 0.548; C -0.928 1.658 1.615; H -1.474 2.670 -0.179; H -1.420 0.685 -0.894; H -2.749 1.555 0.509; H -1.283 1.078 2.454; H -0.003 2.203 1.749; C 1.720 0.238 2.831; C 0.786 -0.602 1.964; H 2.183 -0.344 3.631; H 1.184 1.059 3.311; H 2.519 0.678 2.234; H 1.361 -1.454 1.554; H 0.005 -1.053 2.588; C -1.692 -2.117 0.133; C -0.495 -1.928 -0.816; H -1.858 -1.257 0.827; H -1.577 -2.970 0.800; H -2.636 -2.209 -0.401; H 0.277 -2.681 -0.659; H -0.789 -1.954 -1.862"}}, "rates": {"method": "Transition-state theory for this one path, with no tunnelling or recrossing. It's capped where the step or its reverse would outrun the collisions of hard spheres 5 Å across. It's the forward rate alone, in the high-pressure limit, so a small molecule at a reactor's pressure can be far slower, and a surface far faster. The rates aren't checked against measurements, and an error of 10 kJ/mol changes one 8-fold at 300 °C. The methods share their entropies, whose error can be tenfold too, and isn't in the spread.", "200 °C": {"log10_of_the_rate_per_s": {"ωB97M-V": -1.2, "PBE0-D3(BJ)": -2.3, "r²SCAN-D4": -1.5, "ωB97M(2)": -1.1, "CCSD(T)": -1.2}, "spread_across_methods_in_powers_of_ten": 1.3, "in_ωB97M-V": {"set_by": "the saddle", "ΔH_kJ_per_mol": 110, "log10_of_the_prefactor_of_exp(−ΔH/RT)_per_s": 10.9}}, "300 °C": {"log10_of_the_rate_per_s": {"ωB97M-V": 1.1, "PBE0-D3(BJ)": 0.2, "r²SCAN-D4": 0.9, "ωB97M(2)": 1.2, "CCSD(T)": 1.1}, "spread_across_methods_in_powers_of_ten": 1.0, "in_ωB97M-V": {"set_by": "the saddle", "ΔH_kJ_per_mol": 110, "log10_of_the_prefactor_of_exp(−ΔH/RT)_per_s": 11.1}}, "400 °C": {"log10_of_the_rate_per_s": {"ωB97M-V": 2.7, "PBE0-D3(BJ)": 2.0, "r²SCAN-D4": 2.6, "ωB97M(2)": 2.8, "CCSD(T)": 2.7}, "spread_across_methods_in_powers_of_ten": 0.9, "in_ωB97M-V": {"set_by": "the saddle", "ΔH_kJ_per_mol": 109, "log10_of_the_prefactor_of_exp(−ΔH/RT)_per_s": 11.2}}}, "species": [{"species": "Ta(NEt)Et3", "name": "triethyl(ethylimido)tantalum", "formula": "C8H20NTa", "spin": "singlet", "starts_relaxed": {"by the learned potential": 44, "by DFT, until clearly higher": 2}, "in_PBE0-D3(BJ)": {"bonds_to_the_centre": [{"ligand": "NEt", "count": 1, "distances_Å": {"Ta–N": 1.755}, "bond_order": 2.17, "relaxed_force_constant_N_per_m": 771, "ligand's_intrinsic_charge_e": -0.33}, {"ligand": "Et", "count": 3, "distances_Å": {"Ta–C": 2.15}, "bond_order": 0.87, "relaxed_force_constant_N_per_m": 203, "ligand's_intrinsic_charge_e": -0.34}], "angles_degrees": {"C–Ta–C": [112], "C–Ta–N": [106, 107, 108]}, "centre's_charge_e": {"intrinsic": 1.38, "Bader": 2.33}, "dipole_moment_D": 0.73, "highest_filled_level_eV": -6.67, "orbital_gap_eV": 5.95, "zero_point_energy_kJ_per_mol": 685.6, "entropy_at_298_K_J_per_mol_K": 566, "strongest_harmonic_infrared_bands_[cm⁻¹,km/mol]": [[1356, 76], [1378, 193], [3001, 87], [3028, 121], [3126, 64]], "atoms_Å": "Ta 0.000 0.000 0.000; C 3.629 1.015 -1.284; C 2.252 1.593 -1.569; N 1.223 0.894 -0.885; H 3.672 -0.033 -1.584; H 4.402 1.563 -1.828; H 3.852 1.072 -0.217; H 2.060 1.565 -2.649; H 2.233 2.652 -1.282; C -2.079 2.301 -0.817; C -1.642 1.357 0.295; H -1.266 2.973 -1.097; H -2.363 1.752 -1.719; H -2.939 2.916 -0.533; H -2.489 0.728 0.619; H -1.350 1.930 1.191; C 2.027 -1.626 1.661; C 0.909 -0.603 1.863; H 2.374 -2.055 2.606; H 2.888 -1.170 1.169; H 1.711 -2.466 1.035; H 0.095 -1.048 2.462; H 1.273 0.256 2.436; C -1.360 -2.664 -0.319; C -0.575 -1.692 -1.207; H -2.198 -2.176 0.193; H -0.728 -3.110 0.454; H -1.793 -3.493 -0.887; H 0.262 -2.195 -1.699; H -1.213 -1.307 -2.014"}}, {"species": "Ta(NEt)HEt2", "name": "diethyl(ethylimido)hydridotantalum", "formula": "C6H16NTa", "spin": "singlet", "starts_relaxed": {"by the learned potential": 32, "by DFT, until clearly higher": 3}, "in_PBE0-D3(BJ)": {"bonds_to_the_centre": [{"ligand": "NEt", "count": 1, "distances_Å": {"Ta–N": 1.753}, "bond_order": 2.17, "relaxed_force_constant_N_per_m": 756, "ligand's_intrinsic_charge_e": -0.3}, {"ligand": "H", "count": 1, "distances_Å": {"Ta–H": 1.794}, "bond_order": 0.8, "relaxed_force_constant_N_per_m": 182, "ligand's_intrinsic_charge_e": -0.3}, {"ligand": "Et", "count": 1, "distances_Å": {"Ta–C": 2.148}, "bond_order": 0.83, "relaxed_force_constant_N_per_m": 225, "ligand's_intrinsic_charge_e": -0.27}, {"ligand": "Et", "count": 1, "distances_Å": {"Ta–C": 2.135}, "bond_order": 0.83, "relaxed_force_constant_N_per_m": 225, "ligand's_intrinsic_charge_e": -0.31}], "angles_degrees": {"C–Ta–C": [111], "C–Ta–H": [108, 119], "C–Ta–N": [105, 111], "H–Ta–N": [102]}, "centre's_charge_e": {"intrinsic": 1.19, "Bader": 2.25}, "dipole_moment_D": 1.84, "highest_filled_level_eV": -6.82, "orbital_gap_eV": 5.95, "zero_point_energy_kJ_per_mol": 537.1, "entropy_at_298_K_J_per_mol_K": 483, "strongest_harmonic_infrared_bands_[cm⁻¹,km/mol]": [[1356, 60], [1378, 227], [1786, 230], [3003, 69], [3127, 69]], "atoms_Å": "Ta 0.000 0.000 0.000; C 2.142 0.911 -3.227; C 2.110 1.505 -1.828; N 1.170 0.858 -0.984; H 1.162 0.998 -3.700; H 2.875 1.428 -3.851; H 2.405 -0.147 -3.187; H 1.871 2.574 -1.888; H 3.109 1.436 -1.379; H -1.161 1.299 0.426; C 0.657 0.159 2.483; C 1.145 -0.936 1.557; H 0.131 -0.197 3.368; H -0.113 0.848 2.001; H 1.448 0.845 2.782; H 2.224 -0.995 1.463; H 0.741 -1.918 1.816; C -1.937 -1.934 -0.026; C -1.042 -1.450 -1.170; H -2.048 -1.182 0.788; H -1.540 -2.832 0.449; H -2.968 -2.133 -0.327; H -0.506 -2.257 -1.667; H -1.616 -0.910 -1.932"}}, {"species": "C2H4", "name": "ethylene", "formula": "C2H4", "smiles": "C=C", "spin": "singlet"}], "run_times": ["search over shapes, conformers and spins, with the learned potential OrbMol-v2, 3 runs (6 to 30 atoms): 14 to 348 s each on 4 vCPUs (AMD EPYC).", "PBE0-D3(BJ) relaxations and vibrations, in the DFT code (30 atoms): 608 s on 16 vCPUs (AMD EPYC).", "single points in four functionals, with PBE0's charges and bond orders, in the DFT code, 3 runs (30 atoms): 204 to 213 s each on 16 vCPUs (AMD EPYC).", "PBE0-D3(BJ) relaxations and vibrations, in the DFT code (24 atoms): 701 s on 8 vCPUs (AMD EPYC).", "single points in four functionals, with PBE0's charges and bond orders, in the DFT code (24 atoms): 242 s on 8 vCPUs (AMD EPYC).", "PBE0-D3(BJ) relaxations and vibrations, in the DFT code (6 atoms): 10 s on 4 vCPUs (AMD EPYC).", "single points in four functionals, with PBE0's charges and bond orders, in the DFT code (6 atoms): 17 s on 4 vCPUs (AMD EPYC).", "PBE0 single points without and with spin–orbit coupling, in the DFT code, 4 runs (24 to 30 atoms): 24 to 36 s each on 8 vCPUs (AMD EPYC).", "CCSD(T) in a triple-zeta basis, and MP2 in a quadruple-zeta one, in the DFT code, 2 runs (30 atoms): 58 to 61 s each on one H200.", "CCSD(T) in a triple-zeta basis, and MP2 in a quadruple-zeta one, in the DFT code (24 atoms): 685 s on 32 vCPUs (AMD EPYC).", "PBE0 single points without and with spin–orbit coupling, in the DFT code (6 atoms): 3 s on 4 vCPUs (AMD EPYC).", "CCSD(T) in a triple-zeta basis, and MP2 in a quadruple-zeta one, in the DFT code (6 atoms): 5 s on 4 vCPUs (AMD EPYC).", "search for the saddle point, with the learned potential OrbMol-v2 (30 atoms): 2,117 s on 4 vCPUs (AMD EPYC).", "PBE0-D3(BJ) saddle search and vibrations, in the DFT code (30 atoms): 488 s on 16 vCPUs (AMD EPYC).", "ωB97M-V saddle search, relaxations and vibrations, in the DFT code (30 atoms): 560 s on 32 vCPUs (AMD EPYC).", "CCSD(T) in a triple-zeta basis, and MP2 in a quadruple-zeta one, in the DFT code (30 atoms): 59 s on one H100."]}